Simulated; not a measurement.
{"formula": "NaPbAlF6", "space_group": "P-31c", "property": "orbital make-up of the electronic states", "method": {"name": "r²SCAN, with Löwdin's projections of the states", "program": "our DFT code", "known_error": "In our tests on 61 crystals, our DFT code and VASP agreed within 0.05 eV on a centre and 1 point on a share nine times in ten, but another choice of orbitals often changes a share by 10 to 60% of itself, and typically moves a centre by 0.1 eV, or by 0.3 for an early metal's d and 0.7 for a metal's p."}, "notes": ["Our DFT code projects the states on free atoms' orbitals, made orthogonal by Löwdin's method, and our own script averages over energy, so counts and shares are approximate.", "A shell's centre is the mean energy of the middle 80% of its filled states, over all its element's atoms, and its marks are the means around their 10% and 90% points. Its count includes its share of the bonds, so a formally empty shell has one too.", "What a shell has below the lowest energy that is counted, as in the 2s bands of N, O and F, is left out, so its count can be short.", "Energies are from the valence-band top, and states are counted down to −12 eV, or −17 for Pb 6s. A shell may have gaps between its marks, so its centre is a mean and needn't be a level. Weight in a distant band can pull a mark far out, and the centre too.", "The shares of the highest filled and the lowest empty state are means over any states that are degenerate with them. Those within 0.3 eV can differ, since a flatter band nearby can outweigh that state.", "The rest of the states lies in shells that aren't named, such as most elements' outer s, or in no orbital, as between the atoms. Most metals' empty p shells aren't projected on, so their neighbours' counts and shares take in part of that weight.", "These states are calculated without spin–orbit coupling, which would split Pb 6p.", "The remaining notes are on the crystal's structure and ground state.", "Without spin–orbit coupling, the gap in r²SCAN of a halide of Tl or Pb is typically about 10% too narrow.", "With spin–orbit coupling a gap in r²SCAN is usually too narrow, so it needn't be nearer the real one than the gap without."], "values": {"filled_shells": {"Pb 6s": {"electrons_per_atom": 1.9, "centre_eV": -4.08, "lower_mark_eV": -6.4, "upper_mark_eV": -0.3}, "Pb 6p": {"electrons_per_atom": 0.6, "centre_eV": -3.35, "lower_mark_eV": -4.6, "upper_mark_eV": -2.2}, "Al 3p": {"electrons_per_atom": 0.5, "centre_eV": -3.79, "lower_mark_eV": -4.3, "upper_mark_eV": -2.4}, "F 2p": {"electrons_per_atom": 5.7, "centre_eV": -2.58, "lower_mark_eV": -4.4, "upper_mark_eV": -1.3}}, "shares_within_0.3_eV_of_the_valence_band_top_percent": {"F 2p": 65, "Pb 6s": 32, "Al 3p": 1, "the rest": 2}, "shares_within_0.3_eV_of_the_conduction_band_bottom_percent": {"Pb 6p": 72, "F 2p": 8, "the rest": 20}, "shares_of_the_highest_filled_state_percent": {"F 2p": 69, "Pb 6s": 28, "Al 3p": 2, "the rest": 2}, "shares_of_the_lowest_empty_state_percent": {"Pb 6p": 72, "F 2p": 7, "the rest": 21}}, "structure": {"cell": {"a": 5.466, "c": 9.888}, "sites": [["Na", "2c", "1/3", "2/3", 0.25], ["Pb", "2b", 0, 0, 0], ["Al", "2d", "2/3", "1/3", 0.25], ["F", "12i", 0.0585, 0.3959, 0.6453]], "relaxed_in": "r²SCAN", "starting_structure": "a calculated one from the Alexandria database"}, "ground_state": {"method": "r²SCAN", "program": "our DFT code", "energy_above_hull_meV_per_atom": 20, "magnetic_order": "none"}, "run_times": {"this_property": ["Our DFT code, r²SCAN single point with density of states (18 atoms, 108 k-points, 864-point k-mesh for the density of states): 27 s on 16 vCPUs (Intel Xeon)."]}}